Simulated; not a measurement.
{"formula": "TmIrGe", "space_group": "Pnma", "property": "Mössbauer parameters", "of": {"nucleus": "193Ir"}, "method": {"name": "r²SCAN", "program": "our DFT code", "known_error": "These runs use's own PAW data, which differ from the ground state's."}, "notes": ["Spin–orbit coupling is left out, which can move the gradients at and beside Ir. In our tests it moved some heavy elements' by next to nothing, and Bi's in Bi₂Se₃ by over half.", "Where the asymmetry is near 1, the signs and Vzz's axis say little.", "The remaining notes are on the crystal's structure and ground state.", "Tm is calculated as trivalent, with its 4f electrons held in the core, so their moment and levels are left out. Its PAW file is pslibrary's, regenerated with an added f projector that was set by agreement with VASP.", "The ground state's values with spin–orbit coupling are our DFT code's without it, plus the changes that VASP finds in r²SCAN, since our DFT code can't add it with our PAW files that hold 4f electrons in the core."], "structure": {"cell": {"a": 6.751, "b": 4.244, "c": 7.546}, "sites": [["Tm", "4c", 0.0071, 0.25, 0.192], ["Ir", "4c", 0.1608, 0.25, 0.5631], ["Ge", "4c", 0.2899, 0.25, 0.887]], "relaxed_in": "r²SCAN", "starting_structure": "a calculated one from the Materials Project"}, "values": {"sites": {"Ir": {"isomer_shift_mm_per_s": 0.0, "quadrupole_splitting_mm_per_s": 2.49, "Vzz_1e21_V_per_m2": 14.0, "asymmetry": 1.0}}}, "ground_state": {"method": "r²SCAN", "program": "our DFT code", "energy_above_hull_meV_per_atom": 0, "magnetic_order_without_4f_moments": "none"}, "notes_on_the_results": {"notes": ["The parameters are for atoms at rest. Velocities are for the γ ray of 73 keV. The splitting has the sign of eQVzz, for the ground level's tabulated quadrupole moment Q of +751 mb (Stone, IAEA, INDC(NDS)-0833, 2021).", "At Ir the asymmetry is so near 1 that the quadrupole splitting and Vzz have no sign.", "By Löwdin's projections in our DFT code, Ir's d orbitals hold 8.06 electrons, and dxy + dx²−y² − (dxz + dyz)/2 − dz² is −0.04, with z along the axis of Vzz. These counts move charge from anions to cations, so they compare only between sites with like neighbours, and to about 0.03 electron. A positive imbalance makes Vzz more positive, but uneven p orbitals, which aren't counted, often outweigh it.", "The isomer shift is against Ir metal, from the density at the nucleus by a straight line that is fitted to the measured shifts of 7 sites. So few sites make the known error itself unsure, and five of them are complex ions, which we calculated in salts of our own choice. Any hyperfine field from the 4f moments of Tm is left out."]}, "run_times": {"this_property": ["Our DFT code, r²SCAN single point with electric field gradients (12 atoms, 840 k-points): 2.1 min on 4 vCPUs (Intel Xeon).", "Our DFT code, r²SCAN single point with electric field gradients on a coarser k-mesh as a check (12 atoms, 420 k-points): 72 s on 4 vCPUs (Intel Xeon).", "Our DFT code, r²SCAN single point (12 atoms, 420 k-points): 16 s on 16 vCPUs (AMD EPYC).", "Together these used 17 vCPU-minutes."]}}